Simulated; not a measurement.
{"formula": "Nb4CoRh5", "space_group": "P-1", "property": "orbital make-up of the electronic states", "method": {"name": "r²SCAN, with Löwdin's projections of the states", "program": "our DFT code", "known_error": "In our tests on 61 crystals, our DFT code and VASP agreed within 0.05 eV on a centre and 1 point on a share nine times in ten, but another choice of orbitals often changes a share by 10 to 60% of itself, and typically moves a centre by 0.1 eV, or by 0.3 for an early metal's d and 0.7 for a metal's p."}, "notes": ["Our DFT code projects the states on free atoms' orbitals, made orthogonal by Löwdin's method, and our own script averages over energy, so counts and shares are approximate.", "A shell's centre is the mean energy of the middle 80% of its filled states, over all its element's atoms, and its marks are the means around their 10% and 90% points. Its count includes its share of the bonds, so a formally empty shell has one too.", "Energies are from the Fermi level, and states are counted down to −12 eV, or −17 for Nb 4d. A shell may have gaps between its marks, so its centre is a mean and needn't be a level. Weight in a distant band can pull a mark far out, and the centre too.", "Densities of states are of both spins, and are converged to about 5%, except beside narrow peaks and in dips. Those at the Fermi level are averaged over about 0.1 eV, so beside a steep edge they take in its tail.", "The rest of the states lies in shells that aren't named, such as most elements' outer s, or in no orbital, as between the atoms. Most metals' empty p shells aren't projected on, so their neighbours' counts and shares take in part of that weight.", "The remaining notes are on the crystal's structure and ground state.", "r²SCAN puts the magnetic metals Cr, Fe and Co too low in energy beside many of their compounds, so one that has been made can seem unstable, most of all where that element is among its competing phases.", "r²SCAN can give a metal moments that are too large, or that the real one lacks, and can choose the wrong order."], "values": {"filled_shells": {"Nb 4d": {"electrons_per_atom": 4.1, "centre_eV": -2.79, "lower_mark_eV": -5.1, "upper_mark_eV": -0.4}, "Co 3d": {"electrons_per_atom": 7.7, "centre_eV": -2.17, "lower_mark_eV": -4.1, "upper_mark_eV": -0.8}, "Rh 4d": {"electrons_per_atom": 8.2, "centre_eV": -3.11, "lower_mark_eV": -4.9, "upper_mark_eV": -1.1}}, "states_at_the_fermi_level_per_eV_per_atom": 0.72, "mean_states_per_eV_per_atom_in_ranges_from_the_fermi_level": {"−1.5 to 0 eV": 0.97, "−0.3 to 0 eV": 0.84, "0 to 0.3 eV": 0.67, "0 to 1.5 eV": 0.83}, "shares_at_the_fermi_level_percent": {"Nb 4d": 47, "Rh 4d": 33, "Co 3d": 9, "the rest": 11}, "states_at_the_fermi_level_per_eV_per_atom_of_its_element": {"Nb 4d": 0.84, "Co 3d": 0.63, "Rh 4d": 0.47}}, "structure": {"cell": {"a": 4.737, "b": 5.485, "c": 6.297, "alpha": 76.57, "beta": 74.43, "gamma": 75.27}, "sites": [["Nb", "2i", 0.1847, 0.3069, 0.6254], ["Nb", "2i", 0.3712, 0.1156, 0.1912], ["Co", "1a", 0, 0, 0], ["Rh", "1c", 0, 0.5, 0], ["Rh", "2i", 0.2138, 0.8085, 0.6005], ["Rh", "2i", 0.3956, 0.602, 0.2044]], "relaxed_in": "r²SCAN", "starting_structure": "a calculated one from the Alexandria database"}, "ground_state": {"method": "r²SCAN", "program": "our DFT code", "energy_above_hull_meV_per_atom": 52, "magnetic_order": "antiferromagnetic"}, "notes_on_the_results": {"notes": ["Within 1.5 eV of the Fermi level the density of states, per eV and atom and averaged over about 0.1 eV, is highest (1.26) at the lower end of that range. Within 1.5 eV of the Fermi level it is lowest (0.66) at +0.15 eV."]}, "run_times": {"this_property": ["Our DFT code, r²SCAN single point with density of states (20 atoms, 168 k-points, 1,144-point k-mesh for the density of states, spin-polarised): 6.7 min on 16 vCPUs (Intel Xeon)."]}}